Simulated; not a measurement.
{"formula": "GdCo4B", "space_group": "P6/mmm", "property": "magnetic ground state among collinear orders", "method": {"name": "r²SCAN", "program": "dft", "known_error": "On metals of V to Ni other than oxides and halides in our tests, it told rightly whether a magnet has a net moment or is an antiferromagnet in 82 of 96, made strong magnets' net moments 14% too large on average, and gave moments to 13 of 22 that have no magnetic order. Its competing phases and elements may have used one too. Put on one zero, their energies agreed within 0.13 meV per atom in nine of ten, but about one magnetic run in fifty ended in another state."}, "notes": ["The moments are spins alone, and a site's is that within a sphere whose radius is about 0.4 of its atom's shortest bond.", "A label such as Gd1 counts that element's sites, in the structure's order.", "The polarisation is averaged over about 0.1 eV.", "Moments that are too large can reverse the polarisation's sign, as they do in iron.", "r²SCAN puts the magnetic metals Cr, Fe and Co too low in energy beside many of their compounds, so one that has been made can seem unstable, most of all where that element is among its competing phases.", "In our tests r²SCAN made most magnetic metals' net moments too large, a few by over half. A weak moment can be several times too large, and even a large one may not be real."], "caution": "Some of these results are doubtful; see the notes after them.", "structure": {"cell": {"a": 5.047, "c": 6.766}, "sites": [["Gd", "1a", 0, 0, 0], ["Gd", "1b", 0, 0, 0.5], ["Co", "2c", "1/3", "2/3", 0], ["Co", "6i", 0.5, 0, 0.286], ["B", "2d", "1/3", "2/3", 0.5]], "relaxed_in": "r²SCAN", "starting_structure": "a calculated one from the Materials Project"}, "values": {"magnetic_order": "ferrimagnetic", "kind_of_order_is_decided_in_this_method": true, "net_moment_μB_per_formula_unit": 2.54, "magnetisation_T": 0.4, "site_moments_μB": {"Gd1": 7.23, "Gd2": 7.22, "Co1": -1.93, "Co2": [-1.14, -1.36], "B": 0.07}, "spin_polarisation_at_fermi_level_percent": 32, "list_of_orders": [{"order": "the ground state's order (spins opposed in none of the Co1–Co2 pairs at 2.41 Å, none of the Co2–Co2 pairs at 2.86 Å, none of the Gd1–Gd2 pairs at 3.36 Å and all of the Co2–Gd2 pairs at 2.90 Å)", "energy_meV_per_magnetic_atom": -53}, {"order": "spins opposed in none of the Co1–Co2 pairs at 2.41 Å, all of the Co2–Co2 pairs at 2.86 Å, half of the Gd1–Gd2 pairs at 3.36 Å and half of the Co2–Gd2 pairs at 2.90 Å", "energy_meV_per_magnetic_atom": -31}, {"order": "spins opposed in none of the Co1–Co2 pairs at 2.41 Å, none of the Co2–Co2 pairs at 2.86 Å, all of the Gd1–Gd2 pairs at 3.36 Å and none of the Co2–Gd2 pairs at 2.90 Å", "energy_meV_per_magnetic_atom": -27}, {"order": "parallel spins", "energy_meV_per_magnetic_atom": 0}]}, "measured": ["The measured magnetic order is ferrimagnetic, from the magnetisation's temperature dependence (Ito et al., 1993).", "A real order can be non-collinear, or repeat over a longer distance than any of the few arrangements that are calculated.", "Measured: saturation moment per atom 0.542 μB.", "Measured: saturation moment per atom 0.555 μB (extraction magnetometry at low temperature).", "Measured: saturation moment per atom 0.56 μB (5 K, spontaneous magnetization).", "Measured: saturation moment per atom 0.533 μB.", "Measured: saturation moment per atom 0.542 μB (CeCo4B type, 4.2 K)."], "ground_state": {"method": "r²SCAN", "program": "dft", "energy_above_hull_meV_per_atom": 44}, "notes_on_the_results": {"notes": ["By their coarse meshes of k-points, the list's energies can be several meV off.", "Spins are parallel out to 2.52 Å, and opposed in all of the Co2–Gd2 pairs at 2.91 Å and in none of the Co1–Co1 pairs at 2.91 Å.", "This is the lowest state found from 79 collinear starts. The list's distances and energies, per Gd or Co atom, are from rougher runs with fewer k-points, on the structure to which parallel spins first relaxed. With the two compared states relaxed and with the full k-points, this state lies 49 meV per Gd or Co atom below parallel spins. The list leaves out further states, from −47 up.", "Parallel spins gain 7.9 meV per Gd or Co atom by a distortion that changes the crystal's symmetry, to which an opposed order led, and the comparison allows for that.", "In its magnetic order, a distortion strains the crystal by up to 1.3% and shifts atoms by up to 0.03 Å, which is averaged out in the structure that is given."]}}